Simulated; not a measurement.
{"step": "Ru(chd)(CO)3* → Ru(chd)(CO)2* + CO*", "covered_by": "Si*, 22 in the cell, or 12.9 a nm²", "abbreviations": {"chd": "1,3-cyclohexadiene, C6H8"}, "face": "CsCl-type RuSi(110)", "about": "Part of a network of reactions for the thermal atomic layer deposition of RuSi on itself. The slab was cut from the crystal at rev-vdW-DF2's lattice (a = 2.931 Å), and is 6.3 Å thick, with its lowest 50% of atoms held and Ru and Si outermost. In rev-vdW-DF2 it had the lowest surface energy of 8 endings of 5 low-index faces that aren't polar, each in its smallest cell, at chemical potentials midway between those of the film's equilibria with its two neighbouring solids. In rev-vdW-DF2's tests of this slab with Cl, CO and an adatom, a finer k-mesh than the energies' moved an energy of adsorption by up to 0.03 eV (1.5%), a wider cell (where the site was the same) by 0.02 eV (1.1%), and more held layers by 0.04 eV (2.2%), where the percentages are of those energies' mean size. The film is taken to be this form of the crystal, though it may grow in another, or be amorphous.", "method": "Plane-wave PAW DFT in our DFT code. rev-vdW-DF2 made the structures and vibrations, from starts that learned potentials proposed, and r²SCAN+rVV10, optB88-vdW and RPBE are single points on those structures. optB88-vdW is close kin to rev-vdW-DF2, so their agreement shows little. RPBE has no dispersion, so it binds large fragments too weakly, to the slab and to each other. A star marks what is adsorbed. Energies are electronic, with no zero-point energy unless they say so. PET-MAD ran with D3 dispersion. The slab is Ru56Si56, with its lowest 56 atoms held, in a cell of 1.70 nm² by 27.5 Å, with a dipole correction. Its k-mesh is 2×2 shifted for structures and 3×3 for energies, which are extrapolated from a Gaussian smearing of 0.2 eV. Each energy had a search for lower electronic states. rev-vdW-DF2's also tested for a magnet, and the other methods have spin only where it found one. In a bond or a structure the slab's atoms are marked (s) and the layer's (l), and z is from the slab's highest atom under the layer alone. Atoms count as bonded within 1.22 times the sum of their covalent radii plus 0.1 Å, and hollows of different stacking aren't told apart. Wavenumbers are with the slab held still, so by the reduced mass the stretch of a bond to one of its atoms is too low, by up to about half where that atom is much the lighter. The layer is held still too, so the stretch of a heavy atom's bond to one of its light atoms can be several times too low. The layer serves as the surface. Its atoms stay near their places in the lowest arrangement found in which all touch the slab, and none of the slab's moves by over about 1.8 Å. Each energy is taken against that layer alone. Whatever the equation names is added to the whole layer. Whether such a layer would form, or last at a process's temperature, isn't tested here. Each reactant and product is at its lowest found, in a cell of its own with the whole layer.", "the_layer_alone_in_rev-vdW-DF2": {"copies_by_their_bonds": {"Si to 1 Ru and 1 Si": 9, "Si to 2 Ru and 1 Si": 8, "Si to 1 Ru": 4, "Si to 2 Ru and 2 Si": 1}, "contacts_of_bonding_length_between_copies": {"Si–Si": 33}}, "search": "The learned potential PET-MAD began 18 scans and 40 guesses with the bonds half made, and refined the lowest. DFT tried 1 of its lowest paths, and a lower one may exist. Moves between sites are taken to be faster than the step.", "known_errors": ["Against 15 barriers of small molecules on Ru, Rh, Ir and NiAl, derived from measurements (three are those of functionals that match molecular beams, one of them RPBE), the mean absolute error was 0.41 eV (46% of the mean size) in rev-vdW-DF2, 0.50 (55%) in r²SCAN+rVV10, 0.35 (39%) in optB88-vdW and 0.16 (18%) in RPBE. On average rev-vdW-DF2 put the 7 from the gas 0.56 eV (77%) too low, the 5 splittings on the surface 0.29 eV (31%) too low and the 3 recombinations 0.28 eV (22%) too high. In rev-vdW-DF2, 29 differences between them of over 0.2 eV (0.87 on average) were 58% off, and 86% had the right sign. So rev-vdW-DF2 missed our pass mark (0.2 eV and 25%, with differences under 50% off and 85% right in sign). RPBE met it. Trends between faces are barely tested. No measured case had a halogen, a precursor or a large ligand, or was on Mo or a silicide.", "In all 26 whole reactions that were checked against tabulated enthalpies (of metal halides, carbonyls and RuO₄), all four methods put the way from the gaseous precursor to the film too far uphill, by a mean 1.6 to 1.9 eV a molecule (47% to 57% of the mean size). Their spread doesn't show this error, and how it's shared among the steps is unknown.", "That check is of clean faces. Among spectators only two values were checked, water's binding among O on Ru and CO's barrier to burning among O on Rh (with 0.44 of a layer, against the measured 0.5), and the mean absolute error was 0.18 eV (20% of the mean size) in rev-vdW-DF2, 0.33 (37%) in r²SCAN+rVV10, 0.18 (21%) in optB88-vdW and 0.27 (30%) in RPBE. These are too few for a pass.", "A lower arrangement may exist. A fragment that is no step's reactant has seldom had such a start.", "Of 161 random states and tops on covered faces, a search twice as long from another seed found one lower by over 0.1 eV for 29 (18%), by 1.12 eV at most, and only a higher one for 25. It found one for 1 of the 2 that had none.", "In 14 random cases with no spin in the narrower cells, VASP's r²SCAN+rVV10 gave the saddles' heights over their two ends within 0.008 eV of this program's on average (1.0% of their mean size), and 0.04 eV at worst."], "outcome": "The top is a saddle that was converged on DFT's forces, with a negative curvature along its mode. DFT relaxations from its two sides gave the structures before and after it. Those could stop at 0.05 eV/Å, so either may be a shelf and no true minimum.", "top_above_the_reactants_eV": {"covered": {"rev-vdW-DF2": 0.89, "r²SCAN+rVV10": 0.83, "optB88-vdW": 1.02, "RPBE": 1.55, "range": "0.72 eV, 67% of their mean size (0.19 eV without RPBE)"}, "clean": {"rev-vdW-DF2": 0.29, "r²SCAN+rVV10": 0.31, "optB88-vdW": 0.35, "RPBE": 0.4}}, "top_above_the_free_molecule_eV": {"covered": {"rev-vdW-DF2": 0.17, "r²SCAN+rVV10": 0.06, "optB88-vdW": 0.13, "RPBE": 2.04, "range": "1.98 eV, 330% of their mean size (0.11 eV without RPBE)", "signs": "agree"}, "clean": {"rev-vdW-DF2": -1.55, "r²SCAN+rVV10": -1.69, "optB88-vdW": -1.49, "RPBE": 0.5}}, "rise_of_the_top_from_the_clean_face_eV": {"rev-vdW-DF2": 1.72, "r²SCAN+rVV10": 1.75, "optB88-vdW": 1.62, "RPBE": 1.54, "range": "0.21 eV, 13% of their mean size (0.13 eV without RPBE)", "signs": "agree"}, "rates": {"about": "By transition-state theory, at kT/h over the highest in free energy of the top and the two sides, with no tunnelling, diffusion or count of equivalent paths. Where two fragments meet, a constant is per site, and is to be multiplied by both coverages. The adsorbate's atoms vibrate harmonically on a rigid slab, with imaginary modes and those under 50 cm⁻¹ raised to that, which understates the entropy of what is loosely bound. They leave out the layer's own vibrations and the entropy of its arrangements. The products apart have no energy here, so no rise to them is counted.", "°C": [200, 300, 400], "forward": {"rev-vdW-DF2_zero_point_change_to_the_top_eV": -0.02, "rev-vdW-DF2_prefactor_over_the_top_at_300_°C_per_s": "1.3e+11", "log10_rate_constant_per_s": {"rev-vdW-DF2": [1.8, 3.4, 4.6], "r²SCAN+rVV10": [2.5, 4.0, 5.0], "optB88-vdW": [0.5, 2.3, 3.7], "RPBE": [-5.2, -2.4, -0.4], "range": [7.7, 6.4, 5.4], "range_without_RPBE": [2.0, 1.7, 1.3]}}, "from_the_gas": {"about": "Of an ideal gas that is trapped at every collision, and then either leaves or takes this step, on 15 sites a nm².", "collisions_per_site_and_s_at_10_Pa": [5000.0, 4500.0, 4200.0], "log10_chance_per_collision": {"rev-vdW-DF2": [-8.7, -8.2, -7.9], "r²SCAN+rVV10": [-7.5, -7.2, -7.0], "optB88-vdW": [-8.3, -7.9, -7.5], "RPBE": [-28.6, -24.6, -21.8], "range": [21.1, 17.4, 14.8], "range_without_RPBE": [1.2, 1.0, 0.9]}}}, "in_rev-vdW-DF2": {"apart": {"Ru(chd)(CO)3*": "no bond to the slab"}, "along_the_path": {"before": {"eV_against_the_top_on_the_structures_mesh": -0.06, "parting_Ru1–C20_Å": 2.29, "bonded": "Ru to 1 Si; C to 1 Si"}, "top": {"eV_against_the_top_on_the_structures_mesh": 0.0, "parting_Ru1–C20_Å": 2.59, "bonded": "Ru to 1 Si; C to 1 Si"}, "after": {"eV_against_the_top_on_the_structures_mesh": -0.98, "parting_Ru1–C20_Å": 5.25, "bonded": "Ru to 2 Si"}}, "at_the_top": {"bonds_to_the_slab_Å": {"Ru1–Si(l)": [2.57], "C20–Si(l)": [2.03]}, "own_bonds_Å": {"Ru1–C2": 2.24, "Ru1–C4": 2.22, "C2–C4": 1.43, "Ru1–C6": 2.31, "C4–C6": 1.42, "C6–C8": 1.51, "C8–C11": 1.54, "Ru1–C14": 2.31, "C2–C14": 1.41, "C11–C14": 1.52, "Ru1–C16": 1.9, "C16–O17": 1.16, "Ru1–C18": 1.89, "C18–O19": 1.16, "C20–O21": 1.18}, "bader_charge_e": -0.57, "bader_charges_e": {"Ru1": 0.58, "C2": -0.11, "C4": -0.09, "C6": -0.08, "C8": 0.06, "C11": 0.05, "C14": -0.13, "C16": 0.88, "O17": -1.12, "C18": 0.91, "O19": -1.12, "C20": 0.51, "O21": -1.11}, "work_function_eV": {"the_layer_alone": 4.37, "with_it": 4.08}, "wavenumbers_cm-1": "34i 39 48 66 77 86 87 99 110 119 141 166 187 239 245 285 316 342 381 409 418 458 475 485 518 534 538 561 595 786 807 829 834 873 903 923 976 998 1009 1062 1114 1138 1167 1218 1253 1301 1325 1392 1415 1424 1454 1461 1756 1935 1975 2906 2919 2952 2988 3016 3054 3060 3116", "structure_Å": "Ru1 0.00 0.00 4.20; C2 -0.31 -2.22 4.19; H3 -1.05 -2.63 3.50; C4 -0.70 -1.68 5.47; H5 -1.74 -1.68 5.79; C6 0.32 -1.06 6.22; H7 0.02 -0.49 7.10; C8 1.70 -1.68 6.26; H9 1.67 -2.51 6.99; H10 2.43 -0.96 6.66; C11 2.13 -2.20 4.88; H12 2.39 -3.27 4.93; H13 3.05 -1.69 4.54; C14 1.04 -2.03 3.84; H15 1.32 -2.25 2.80; C16 1.69 0.78 4.59; O17 2.66 1.19 5.07; C18 -0.87 1.55 4.85; O19 -1.33 2.49 5.34; C20 -2.51 -0.38 3.71; O21 -3.25 -0.34 4.63; Si(l) -0.57 0.62 1.77; Si(l) -2.97 -0.92 1.81"}}, "notes": ["Ru(chd)(CO)3* is bound differently on the clean face (Ru to 2 Ru; C to 1 Ru (×2)), so the two faces' values are of unlike states.", "Ru(chd)(CO)3* is taken as it lands from the gas, with no full bond from its Ru to the slab. A form with one may be much lower, and may be the one in which it lands on another face.", "In RPBE the reactant lies above the free molecule at this structure, so barriers and rates from that state mean little there."], "run_times": ["a search for a fragment's layers with the learned potential PET-MAD (148 atoms): 5,376 s on 16 vCPUs (AMD EPYC).", "anneals by molecular dynamics, and relaxations with a learned potential, and not DFT, 2 runs (134 to 138 atoms): 83 to 114 s each on one shared H100.", "relaxations with a learned potential, and not DFT, 2 runs (134 to 138 atoms): 1 to 2 s each on one shared H100.", "rev-vdW-DF2 relaxation of a slab in our DFT code, 11 runs (134 to 138 atoms): 145 to 364 s each on 16 vCPUs (AMD EPYC, Intel Xeon).", "rev-vdW-DF2 single point on a slab in our DFT code, with a search for lower electronic states, 4 runs (134 to 155 atoms): 143 to 606 s each on 16 vCPUs (AMD EPYC, Intel Xeon).", "a search for a fragment's poses with the learned potential PET-MAD (155 atoms): 2,052 s on 16 vCPUs (AMD EPYC).", "a search for a step's saddles with the learned potential PET-MAD (155 atoms): 2,828 s on 16 vCPUs (Intel Xeon).", "rev-vdW-DF2 search for a saddle and its ends in our DFT code, with the learned potential PET-MAD choosing the steps (155 atoms): 1,419 s on 16 vCPUs (Intel Xeon).", "r²SCAN+rVV10 single point on a slab in our DFT code, with a search for lower electronic states, 2 runs (134 to 155 atoms): 286 to 538 s each on 16 vCPUs (AMD EPYC, Intel Xeon).", "optB88-vdW single point on a slab in our DFT code, with a search for lower electronic states, 2 runs (134 to 155 atoms): 124 to 168 s each on 16 vCPUs (Intel Xeon).", "RPBE single point on a slab in our DFT code, with a search for lower electronic states, 2 runs (134 to 155 atoms): 60 to 105 s each on 16 vCPUs (AMD EPYC).", "rev-vdW-DF2 force constants of an adsorbate by finite differences in our DFT code, 4 runs (155 atoms): 1,164 to 4,201 s each on 16 vCPUs (AMD EPYC, Intel Xeon)."]}